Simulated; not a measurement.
{"formula": "Ba8MgZn2", "space_group": "C2/m", "property": "magnetic moments under pressure", "method": {"name": "r²SCAN, from cells of slightly less and more volume with the shape and atoms relaxed, at 0 K", "program": "dft", "known_error": "In our tests of r²SCAN on three strongly magnetic metals, the net moment's fall with pressure was within 12% of the measured one in two of them, but three times too small in YFe₂, and in 29 crystals whose d ln m/d ln V was 1 or more, another meta-GGA found no magnetic order in half, and typically differed by a factor of two in the rest."}, "caution": "Some of these results are doubtful; see the notes after them.", "values": {"log_moment_slope_with_log_volume": 2.01, "hydrostatic_bulk_modulus_GPa": 11.1}, "structure": {"cell": {"a": 21.464, "b": 6.02, "c": 8.463, "beta": 108.58}, "sites": [["Ba", "4i", 0.0974, 0, 0.4655], ["Ba", "4i", 0.1773, 0, 0.9735], ["Ba", "4i", 0.3021, 0, 0.676], ["Ba", "4i", 0.4598, 0, 0.2055], ["Mg", "2a", 0, 0, 0], ["Zn", "4i", 0.315, 0, 0.2926]], "relaxed_in": "r²SCAN", "starting_structure": "a calculated one from the Alexandria database"}, "ground_state": {"method": "r²SCAN", "program": "dft", "energy_above_hull_meV_per_atom": 47, "magnetic_order": "ferromagnetic", "kind_of_order_is_decided_in_this_method": false}, "notes_on_the_results": {"notes": ["With 2% less and more volume (steps of 0.02 in ln V), and the shape and atoms relaxed, in the same magnetic order, the pressure changes by +0.23 and −0.21 GPa, which is a bulk modulus of 11.1 GPa. Each 1% of volume changes a by 0.39%, b by 0.30% and c by 0.29%, and the angles too.", "The integral of the spin density's size, which is 0.29 μB per atom, changes by −4.25% when squeezed and by +3.80% when stretched, so d ln m/d ln V is 2.01. The net moment changes by +0.013 and −0.017 μB per formula unit.", "Its elastic constants didn't settle whether the structure is mechanically stable, and these results are for it with its symmetry kept.", "The remaining notes are on the crystal's structure and ground state.", "DFT often gives a metal weak moments that the real one lacks, so this one's may not be real."]}, "run_times": {"this_property": ["r²SCAN relaxation in a fixed cell, 9 runs (11 atoms, 200 k-points, spin-polarised): from 51 s (1 step) to 4.3 min (3 steps) on 16 vCPUs, summing to 30 min."]}}